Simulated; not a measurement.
{"formula": "Na2Au3Si2", "space_group": "C2/m", "property": "relaxed structure and formation energy", "method": {"name": "r²SCAN", "program": "dft", "known_error": "On alloys and other crystals with few anions or none in our tests, it missed measured formation enthalpies by 0.05 eV per atom and volumes by 1.5% on average. Its competing phases and elements may have used any of our builds. Put on one zero, their energies agreed within 0.13 meV per atom in nine of ten, but about one magnetic run in fifty ended in another state."}, "notes": ["A learned potential took the relaxation's first steps, and DFT finished it. No distortion of lower symmetry was looked for, except any that an order of spins or orbitals brings, so the crystal may be unstable against one.", "The values with spin–orbit coupling rest on a further run, with no atom moved. All the others leave it out.", "The hull is built from a list of measured and predicted phases of these elements, in the same method. Most of those were relaxed by a learned potential and then loosely by DFT, which in a few left the potential's cell as it was.", "In our tests the cohesive energies of 22 transition metals missed by 0.4 eV per atom on average, and a compound carries its elements' errors in proportion.", "The states at the Fermi level are averaged over about 0.1 eV.", "A label such as Au1 counts that element's sites, in the structure's order.", "The formation energy is relative to bcc Na, fcc Au and diamond Si.", "Our list of phases has no other structure of this formula, so none was compared."], "values": {"formation_energy_eV_per_atom": -0.295, "energy_above_hull_meV_per_atom": 2, "cohesive_energy_eV_per_atom": 3.4, "band_gap_eV": 0.0, "states_at_fermi_level_per_eV_per_atom": 0.19, "unenhanced_sommerfeld_coefficient_mJ_per_K2_per_mol_of_atoms": 0.44, "density_g_per_cm3": 8.49, "volume_Å3_per_atom": 19.37, "magnetic_order": "none", "formation_energy_with_spin_orbit_eV_per_atom": -0.302, "band_gap_with_spin_orbit_eV": 0.0, "states_at_fermi_level_with_spin_orbit_per_eV_per_atom": 0.18, "dimensions_of_bonding": 3, "is_polar": false, "nearest_neighbours_Å": {"Si–Si": 2.42, "Au–Si": 2.46, "Na–Au": 2.94}, "neighbours": {"Na": "7 Au at 2.94 to 3.44 Å, 5 Si (1 at 3.13, 2 at 3.16 and 2 at 3.33 Å) and 2 Na at 3.41 Å", "Au1": "2 Si at 2.46 Å (180° apart), 4 Na at 2.94 Å and 2 Au at 3.04 Å", "Au2": "3 Si (2 at 2.46 and 1 at 2.92 Å, the nearest two 125° apart), 3 Au (2 at 2.90 and 1 at 3.04 Å) and 5 Na at 2.97 to 3.44 Å", "Si": "1 Si at 2.42 Å, 4 Au (3 at 2.46 and 1 at 2.92 Å) and 5 Na (1 at 3.13, 2 at 3.16 and 2 at 3.33 Å)"}, "lowest_mixture_of_other_formulas": [{"formula": "NaAuSi", "space_group": "Imm2", "share_of_atoms": 0.643, "formation_energy_eV_per_atom": -0.301, "structure_is_by_analogy": true}, {"formula": "NaAu3Si", "space_group": "Pa-3", "share_of_atoms": 0.357, "formation_energy_eV_per_atom": -0.29, "structure_is_from": "the Materials Project"}], "energy_above_that_mixture_meV_per_atom": 2}, "structure": {"cell": {"a": 10.827, "b": 4.367, "c": 6.286, "beta": 114.13}, "sites": [["Na", "4i", 0.371, 0, 0.67], ["Au", "2a", 0, 0, 0], ["Au", "4i", 0.3062, 0, 0.1625], ["Si", "4i", 0.0882, 0, 0.6961]], "relaxed_in": "r²SCAN", "before_relaxation": {"source": "a guess, made by putting other elements into another crystal's structure, and relaxing or resizing it with learned potentials", "space_group": "C2/m", "cell": {"a": 10.998, "b": 4.371, "c": 6.265, "beta": 114.71}, "sites": [["Na", "4i", 0.3698, 0, 0.6696], ["Au", "2a", 0, 0, 0], ["Au", "4i", 0.3082, 0, 0.1612], ["Si", "4i", 0.0867, 0, 0.698]]}}, "notes_on_the_results": {"notes": ["The relaxed crystal is itself among the listed phases, one built by analogy with a form of Na₂Au₃Ge₂.", "No lower state came from starting with parallel spins."]}, "run_times": {"relaxation_and_ground_state": ["The learned potential PET-MAD, first guess at the structure, which DFT may not use (7 atoms): 13 s on 4 vCPUs (AMD EPYC).", "r²SCAN single point, 4 runs (7 atoms): from 10 s (72 k-points, spin-polarised) to 18 s (288 k-points, spin-polarised, light settings) on 4 vCPUs (Intel Xeon), summing to 54 s.", "r²SCAN single point (7 atoms, 672 k-points): 26 s on 16 vCPUs (Intel Xeon).", "r²SCAN relaxation, 2 runs (7 atoms, 6 steps): 13 s (672 k-points) and 32 s (288 k-points) on 16 vCPUs (Intel Xeon).", "r²SCAN single point with band energies (7 atoms, 360 k-points, bands at 434 k-points): 5 s on 16 vCPUs (AMD EPYC).", "r²SCAN single point with density of states (7 atoms, 144 k-points, 1,152-point k-mesh for the density of states): 5 s on 16 vCPUs (AMD EPYC).", "r²SCAN+SOC single point with density of states (7 atoms, 144 k-points, 1,152-point k-mesh for the density of states): 12 s on 16 vCPUs (AMD EPYC).", "Together these used 29 vCPU-minutes."]}}